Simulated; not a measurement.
{"formula": "NaEuCl4", "space_group": "P2/c", "property": "magnetic ground state among collinear orders", "method": {"name": "r²SCAN+rVV10", "program": "dft", "known_error": "On compounds whose moments are Eu's in our tests, it told rightly whether a magnet has a net moment or is an antiferromagnet in 40 of 65, gave a net moment to 25 of the 51 antiferromagnets, and gave moments to all 6 that have no magnetic order. Its competing phases and elements may have used any of our builds. Put on one zero, their energies agreed within 0.13 meV per atom in nine of ten, but about one magnetic run in fifty ended in another state."}, "notes": ["The moments are spins alone, and a site's is that within a sphere whose radius is about 0.4 of its atom's shortest bond.", "A label such as Cl1 counts that element's sites, in the structure's order.", "r²SCAN puts Eu's filled 4f levels too high, which narrows the gap of a compound of divalent Eu or closes it, and its volume can be 5% too small. It also binds trivalent Eu too weakly, by about 0.6 eV for each Eu atom beyond its usual error, in our test against measurement.", "Beside the open 4f shell of trivalent Ce, Eu or Yb, the gap in r²SCAN+rVV10 usually opens at the 4f levels, and was 4 to 8 times too narrow in our tests on five oxides."], "caution": "Some of these results are doubtful; see the notes after them.", "values": {"magnetic_order": "ferromagnetic", "kind_of_order_is_decided_in_this_method": false, "net_moment_μB_per_formula_unit": 6.0, "magnetisation_T": 0.43, "site_moments_μB": {"Eu": 6.13, "Cl1": -0.06, "Cl2": -0.05}, "list_of_orders": [{"order": "parallel spins", "energy_meV_per_magnetic_atom": 0}, {"order": "spins opposed in all of the Eu–Eu pairs at 4.27 Å, none at 5.95 Å and none at 6.41 Å", "energy_meV_per_magnetic_atom": 0.1}, {"order": "spins opposed in all of the Eu–Eu pairs at 4.27 Å, none at 5.95 Å and all at 6.41 Å", "energy_meV_per_magnetic_atom": 0.2}, {"order": "spins opposed in half of the Eu–Eu pairs at 4.27 Å, half at 5.95 Å and none at 6.41 Å", "energy_meV_per_magnetic_atom": 0.2}]}, "structure": {"cell": {"a": 6.414, "b": 7.399, "c": 6.859, "beta": 90.53}, "sites": [["Na", "2e", 0, 0.1554, 0.25], ["Eu", "2f", 0.5, 0.6714, 0.25], ["Cl", "4g", 0.2455, 0.1034, 0.5734], ["Cl", "4g", 0.2627, 0.406, 0.07]], "relaxed_in": "r²SCAN+rVV10", "starting_structure": "a guess, made by putting other elements into another crystal's structure, and relaxing or resizing it with learned potentials"}, "ground_state": {"method": "r²SCAN+rVV10", "program": "dft", "energy_above_hull_meV_per_atom": 77}, "notes_on_the_results": {"notes": ["By their coarse meshes of k-points, the list's energies can be several meV off.", "The lowest orders that were compared lie within 1 meV per magnetic atom of each other, so in this method the crystal would order only below about 10 K, if at all, unless other pairs of spins couple more strongly.", "Another structure of this formula, one from the Materials Project in space group P-1, lies 31 meV per atom below the crystal.", "Its Eu has a moment of about 6 μB, which marks it as trivalent, or nearly so. The real trivalent ion has no moment in its ground state, since its orbital moment, which is left out here, cancels its spin. r²SCAN+rVV10 also puts its one empty majority-spin 4f level at or just above the Fermi level, which closes any real gap or makes it far too narrow.", "The magnetic order is undecided, since the lowest states are too close to rank with confidence. One of them has opposed spins and no net moment, and the values are for another.", "This is the lowest state found from 12 collinear starts. The list's distances and energies, per Eu, are from rougher runs with fewer k-points, on the structure relaxed from parallel spins. With the full k-points, and relaxed only where that promised a gain, the best other state lies 0.1 meV per Eu higher. The gap depends on the order: in r²SCAN+rVV10 and on the same k-points, another state, with opposed spins and no net moment, has a gap that is 0.17 eV wider. The list leaves out further states, from +0.3 up."]}}